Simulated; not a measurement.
{"formula": "Y2CdS4", "space_group": "Fd-3m", "property": "lattice thermal conductivity", "of": {"temperature_K": 600}, "method": {"name": "the phonons' Boltzmann equation with three-phonon, four-phonon and isotope scattering, and wave-like tunnelling between branches, on forces from r²SCAN+rVV10", "program": "The DFT code, phono3py 4.13 and FourPhonon 1.3, with our own scripts for the force constants", "known_error": "In our test of r²SCAN near 300 K on 44 crystals that are bonded in three dimensions, it lay typically 13% above single crystals' measured values and 50% above polycrystals', and one in ten was off by a factor of 2."}, "notes": ["The crystal is taken as perfectly ordered, and any mixing of its elements on one kind of site, as in a solid solution, would usually lower the conductivity, and greatly if their masses differ widely.", "The conductivity is a mean over directions, for the perfect lattice as it is at 0 K, whether or not that survives to this temperature.", "The force constants were fitted to the forces in 44 randomly displaced supercells, with Born charges found by perturbation theory with r²SCAN.", "The strongest bonds set the cubic forces' share, which says little of a loosely held atom.", "The carriers' medians are weighted by the heat that each mode carries, and that of the free path needn't be the product of the other two. These medians follow whichever modes still carry the heat, so more scattering can raise them.", "Branches are counted from the lowest at each wavevector.", "The phonons' mesh has 729 wavevectors, and a listed mode's share of the heat is that of all its equivalent wavevectors together. The modes nearest Γ also stand for the longer waves that the mesh misses, so their shares, and those of the lowest frequencies, depend on the mesh. The four-phonon rates are sampled at random, so the lifetime and share of a mode that is scattered mostly that way can be far off.", "Tunnelling between branches is in the conductivity, and is left out of the shares of the heat and of the medians.", "Wavevectors q are in the reciprocal axes of the conventional cell.", "The remaining notes are on the crystal's structure and ground state.", "The gap in r²SCAN+rVV10 is typically 20 to 30% too narrow, by our tests."], "caution": "The crystal's structure or ground state is in some doubt; see the notes after the results.", "structure": {"origin_choice": 2, "cell": {"a": 11.206}, "sites": [["Y", "16c", 0, 0, 0], ["Cd", "8b", 0.375, 0.375, 0.375], ["S", "32e", 0.2434, 0.2434, 0.2434]], "relaxed_in": "r²SCAN+rVV10", "starting_structure": "a calculated one from the Materials Project"}, "values": {"conductivity_W_per_m_K": 2.7, "isotopically_pure_conductivity_W_per_m_K": 2.7, "conductivity_in_100_nm_grains_W_per_m_K": 1.6, "frequency_below_which_heat_is_carried_in_100_nm_grains_cm-1": {"50%": 47, "90%": 146}, "percent_of_heat_by_the_lowest_three_branches_in_100_nm_grains": 63, "lattice_thermal_diffusivity_mm2_per_s": 1.7, "isochoric_heat_capacity_MJ_per_m3_K": 1.61, "heat_carriers": {"median_free_path_nm": 60, "median_speed_km_per_s": 2.3, "median_lifetime_ps": 26, "percent_of_heat_capacity_that_carries_half_the_heat": 0.38}, "frequency_below_which_heat_is_carried_cm-1": {"50%": 30, "90%": 116}, "percent_of_heat_by_frequency_cm-1": {"0 to 20": 25, "20 to 40": 37, "40 to 60": 17, "60 to 80": 5, "80 to 100": 4, "100 to 120": 4, "120 to 140": 3, "140 to 160": 2, "over 160": 4}, "percent_of_heat_by_branch": {"1": 26, "2": 32, "3": 20, "4": 1, "5": 2, "6": 2, "7 to 42": 17}, "modes_that_carry_the_most_heat": [{"branch": 3, "at": "q = (1/9, 1/9, 1/9)", "equivalent_wavevectors": 8, "frequency_cm-1": 30, "speed_km_per_s": 5.2, "lifetime_ps": 40, "percent_of_heat": 10.2}, {"branch": 2, "at": "q = (2/9, 0, 0)", "equivalent_wavevectors": 6, "frequency_cm-1": 18, "speed_km_per_s": 2.6, "lifetime_ps": 130, "percent_of_heat": 6.0}, {"branch": 1, "at": "q = (2/9, 0, 0)", "equivalent_wavevectors": 6, "frequency_cm-1": 18, "speed_km_per_s": 2.6, "lifetime_ps": 130, "percent_of_heat": 6.0}, {"branch": 2, "at": "q = (1/9, 1/9, 1/9)", "equivalent_wavevectors": 8, "frequency_cm-1": 13, "speed_km_per_s": 2.2, "lifetime_ps": 120, "percent_of_heat": 5.6}, {"branch": 1, "at": "q = (1/9, 1/9, 1/9)", "equivalent_wavevectors": 8, "frequency_cm-1": 13, "speed_km_per_s": 2.2, "lifetime_ps": 120, "percent_of_heat": 5.6}, {"branch": 2, "at": "q = (2/9, 2/9, 0)", "equivalent_wavevectors": 12, "frequency_cm-1": 25, "speed_km_per_s": 2.6, "lifetime_ps": 62, "percent_of_heat": 4.6}, {"branch": 3, "at": "q = (2/9, 0, 0)", "equivalent_wavevectors": 6, "frequency_cm-1": 32, "speed_km_per_s": 4.7, "lifetime_ps": 26, "percent_of_heat": 4.0}, {"branch": 2, "at": "q = (1/3, 1/9, 1/9)", "equivalent_wavevectors": 24, "frequency_cm-1": 27, "speed_km_per_s": 2.2, "lifetime_ps": 36, "percent_of_heat": 3.7}], "heat_capacity_weighted_anharmonic_linewidth_percent_of_frequency": 3.4, "cubic_forces_at_classical_thermal_displacements_percent_of_harmonic": 28, "four_phonon_percent_of_heat_carrying_phonons_scattering": 17, "tunnelling_percent_of_conductivity": 9}, "ground_state": {"method": "r²SCAN+rVV10", "program": "dft", "energy_above_hull_meV_per_atom": 6, "magnetic_order": "none"}, "notes_on_the_results": {"notes": ["The conductivity would be 20% higher without four-phonon scattering, and unchanged in the relaxation-time approximation.", "Our own correction for the longest sound waves, which phono3py's mesh samples poorly, gives 16% of the conductivity.", "The grains' walls are taken to scatter every phonon. The conductivity in grains includes 0.24 W/(m K) of tunnelling, which was calculated again with the walls' scattering added to the modes' widths.", "Tunnelling isn't calculated again for the mean values without four-phonon scattering and with one isotope of each element, but is held at 0.25 W/(m K).", "By the fitted force constants, the lowest optical mode at Γ is 57 cm⁻¹, with 74% of its kinetic energy on Y and 26% on S; and the lowest mode of the waves that double the cell, at L, is 43 cm⁻¹, moving the atoms mostly across the wavevector, with 49% of its kinetic energy on Y, 29% on S and 22% on Cd. A mode can be low because its atoms are heavy, so these shares needn't show which atom is held most loosely.", "A separate calculation of its harmonic spectrum, by frozen waves, found no imaginary mode at its own wavevectors.", "The remaining notes are on the crystal's structure and ground state.", "Learned potentials relaxed some other structures of this formula and put them higher, and DFT didn't calculate them, so one may still be lower."]}, "run_times": {"this_property": ["Drawing of randomly displaced supercells: 1 s on 4 vCPUs (AMD EPYC).", "r²SCAN+rVV10 single point, 48 runs: from 6 s (42 atoms, 4 k-points) to 31 s (70 atoms, 12 k-points) on 16 vCPUs (AMD EPYC), summing to 11 min.", "r²SCAN DFPT permittivity and Born charges with their ground state (14 atoms, 4×4×4 k-mesh, further k-points of its own for the field's response): 19 s on 16 vCPUs (AMD EPYC).", "phono3py and FourPhonon, phonon Boltzmann transport with three-phonon scattering and randomly sampled four-phonon processes, after a fit of force constants to given forces (14 atoms, 729 three-phonon q-points): 1.7 min on 16 vCPUs (AMD EPYC).", "Together these used 3.6 vCPU-hours."]}}